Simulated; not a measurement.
{"formula": "Cu3Ta7O19", "space_group": "P6_3/m", "property": "surface energy and band edges", "of": {"face": "(1 0 -1 0)", "terminations": ["half a plane of O, with 3 O at 0.17 Å beneath it as cut", "half a plane of O, with 3 O at 0.90 Å beneath it as cut"]}, "method": {"name": "r²SCAN on a slab, with HSE06 for the band edges that are marked so", "program": "dft", "known_error": "In our tests on ten faces, ionisation energies were on average 0.4 eV off in HSE06 and 0.8 in r²SCAN, and up to 1.1 and 1.7 too low (MgO), and seven faces' affinities 0.3 and 0.4 eV off on average, and up to 0.9 and 1.2; the surface energy is untested."}, "notes": ["The band edges are the crystal's own, and leave out the face's states in the gap, which either side may hold.", "The cut leaves half of one plane on each side, and a face that ends in a whole plane can have very different values.", "The cut breaks 14.3 Ta–O (2.00 to 2.43 Å) and 0.8 Cu–O (1.87 Å) bonds per nm², for the two new faces together.", "The slab's two sides differ, so its energy and stress are their means, and any pair of numbers is in the order of the terminations.", "The slab is bare and stoichiometric. A learned potential (PET-OMat) chose its cut and starting positions, from which r²SCAN relaxed it, with its middle held. A reconstruction may have been missed.", "The values leave out spin–orbit coupling.", "The remaining notes are on the crystal's structure and ground state.", "r²SCAN binds monovalent Cu in oxides too weakly against divalent Cu and the metal, by about 0.1 eV for each Cu atom in our test against measurement. So it makes Cu₂O unstable against CuO and Cu, though the real one is stable.", "r²SCAN puts Cu's and Ag's filled d levels too high, so such a compound's gap is typically 0.8 to 1.5 eV too narrow, and can close."], "caution": "Some of these results are doubtful; see the notes after them.", "values": {"mean_surface_energy_J_per_m2": 1.17, "ionisation_energy_eV": [5.64, 6.59], "electron_affinity_eV": [4.24, 5.19], "ionisation_energy_hse06_eV": [6.4, 7.45], "electron_affinity_hse06_eV": [3.95, 5.0], "filled_surface_states_above_valence_top_eV": 0.34, "mean_tensile_surface_stress_averaged_over_directions_N_per_m": 1.6, "outer_atoms_move_out_from_slab_middle_A": [{"O": 0.06}, {"O": 0.25}]}, "structure": {"cell": {"a": 6.229, "c": 20.213}, "sites": [["Cu", "6g", 0.5, 0, 0], ["Ta", "2b", 0, 0, 0], ["Ta", "12i", 0.0295, 0.3354, 0.1566], ["O", "4e", 0, 0, 0.1623], ["O", "4f", "1/3", "2/3", 0.1376], ["O", "6h", 0.0749, 0.362, 0.25], ["O", "12i", 0.029, 0.2773, 0.0563], ["O", "12i", 0.0855, 0.4196, 0.6543]], "relaxed_in": "r²SCAN", "starting_structure": "a calculated one from the Materials Project", "slab": {"atoms": 174, "thickness_A": 16.2, "surface_cell": {"a": 6.23, "b": 20.21, "gamma": 90.0}}}, "ground_state": {"method": "r²SCAN", "program": "dft", "energy_above_hull_meV_per_atom": 20, "magnetic_order": "none"}, "notes_on_the_results": {"notes": ["Relaxing forms new Cu–O bonds of 1.87 Å in place of severed ones.", "It moves O atoms by up to 1.9 Å, so the values are of a face that has rearranged, and may no longer end as it was cut.", "Another cut of this face, which the learned potential puts about as low or lower, wasn't calculated to the end or failed a check."]}, "run_times": {"this_property": ["The learned potential PET-OMat, first guess at the structure, which DFT may not use (58 atoms): 28 s on 4 vCPUs (AMD EPYC).", "The learned potential PET-OMat, screening and relaxations of candidate slabs, 4 runs: from 3.4 min (at most 128 atoms, 1 face) to 6.5 min (at most 128 atoms, 3 faces) on 16 vCPUs (Intel Xeon), summing to 20 min.", "r²SCAN single point, 20 runs: from 40 s (116 atoms, 2 k-points, cell with vacuum) to 18 min (174 atoms, 27 k-points, cell with vacuum) on 16 vCPUs (AMD EPYC), summing to 2.0 h.", "r²SCAN single point, 2 runs (58 atoms, 20 k-points): 58 to 62 s each on 4 vCPUs (AMD EPYC).", "r²SCAN relaxation in a fixed cell, 7 runs (cell with vacuum): from 1.8 min (116 atoms, 3 k-points, 7 steps) to 12 min (232 atoms, 6 k-points, 10 steps) on 16 vCPUs (AMD EPYC), summing to 41 min.", "r²SCAN single point with band energies, 4 runs: from 19 s (58 atoms, 50 k-points, bands at 1 k-point) to 18 min (174 atoms, 27 k-points, bands at 11 k-points, cell with vacuum) on 16 vCPUs (AMD EPYC), summing to 36 min.", "r²SCAN single point with band energies (58 atoms, 16 k-points, bands at 1 k-point): 26 s on 4 vCPUs (AMD EPYC).", "HSE06 single point (58 atoms, 16 k-points): 45 s on 16 vCPUs (AMD EPYC).", "HSE06 single point, 3 runs (116 atoms, cell with vacuum): from 41 min (2 k-points) to 2.6 h (4 k-points) on 32 vCPUs, summing to 4.7 h.", "Together these used 207 vCPU-hours.", "These runs were for 5 cuts of its faces together."]}}